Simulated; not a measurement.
{"material": "amorphous B₂Si₂O₇ on monolayer MoTe₂", "family": "amorphous insulators on monolayer channels", "design": {"channel": "MoTe2", "host": "Si", "guest": "B", "share": 0.5, "nitrogen": 0}, "what": "one periodic stack of amorphous B₂Si₂O₇ and monolayer MoTe₂, with two interfaces", "formula": "Mo12B30H8O109Si30Te24", "method": "A stack is periodic, with one perfect trigonal prismatic sheet of 12 formula units between the two faces of a film of the insulator. The film was melted and quenched alone by the learned potential PET-MAD, with every mass set to 25 u, and four hydrogens on each face, which extra anions balance (two H₂O in an oxide). Restraints kept it within 21 Å, the anions apart, and each hydrogen on an anion near its face. That potential, with D3's dispersion, laid the sheet on the film and set the stack's height. Then r²SCAN+rVV10 relaxed its atoms for up to about eight steps at Γ, and r²SCAN at one other k-point lined up the sheet and the film's middle by the potentials at their atoms. The insulator's edges are medians over 6 cells of the glass alone, which PET-MAD quenched and r²SCAN relaxed. They are from PBE0 with 1/ε∞ of exact exchange, in one snapshot of PET-MAD's zero-point and 300 K vibrations. The sheet is cut from the 2H crystal, as r²SCAN+rVV10 relaxes that. Its edges are the free sheet's in HSE06, each moved as spin–orbit coupling moves r²SCAN's. The code is our DFT code, but for the crystal, the spin–orbit shifts and the glass's ε∞, which are VASP's.", "check_against_measurements": {"summary": "This method failed its check, against 20 barriers for holes by photoemission on MoS₂ and WS₂ of one or more layers. A change of insulator was 1.31 eV off (root mean square), where 0.5 was allowed and predicting no change gives 1.28. The values were 1.0 eV off, and the worst, one each of TiO₂ and ZnO, 2.5 eV. Three changes of channel on silica were 0.95 eV off, against 0.57. Six conduction edges by internal photoemission were from 0.4 eV too low to 1.4 eV too high. These figures are from before hydrogen was tethered to the anions in the melt. The channel's gap, which the barrier for electrons subtracts, is unchecked, as are the density, the permittivity and the bonds.", "properties": {}}, "caveats": ["The barriers rest on the dipoles of the film's faces, which the potential and the assumed amount of hydrogen set, and the standard errors leave that out. The potential feels no long-range field, and nothing keeps a film unpolarised. So a stack's barriers are for the film's middle, between faces whose own can differ by 2 eV. An insulator that is grown on a sheet may meet it quite differently, and its screening of the sheet's gap isn't included.", "A stack has a gap if r²SCAN gives it over 0.3 eV at its one k-point. The others are averaged in, and the mean is unsound if they are the majority.", "By our own rule, a cell is partly crystallised if its cations' strongest Bragg peak is over half a perfect crystal's. Glassy ones have 0.15 to 0.4 of it, and some lie between.", "The hybrid's gaps of these glasses can miss those of real films by about 2 eV either way. Silica's is 9.9 eV against a measured 8.9 (Afanas'ev and Stesmans, 2000).", "The quick quench leaves defects in some films, such as molecules of water, or silicon with under four anions."], "against_photoemission": "This very pair wasn't compared. In the check's SiO₂ on multilayer MoTe₂, the insulator's conduction edge over the channel's valence edge is 0.28 eV below one group's measured value. This design may miss by another amount.", "this_stack": {"electron_barrier_ev": 2.698, "hole_barrier_ev": 6.357, "r2scan_gap_at_one_k_point_ev": 1.533}, "mean_of_all_stacks": {"electron_barrier_ev": 2.542, "hole_barrier_ev": 6.511, "percent_with_a_gap": 100.0}, "partly_crystallised": false, "strongest_bragg_peak_of_the_cations": 0.139, "closest_pair_across_without_hydrogen": {"atoms": "Te–B", "angstrom": 3.26}, "hydrogens_on_no_anion": 0, "oxygens_with_two_or_more_hydrogens": 0, "silicons_with_under_four_anions": 0, "quench_ps": 13.8, "structure_from_learned_potential": {"lattice_angstrom": [[12.271, 0.0, 0.0], [-6.135, 10.627, 0.0], [0.0, 0.0, 28.969]], "sites_fractional": [["Mo", 0.1739, 0.6694, 0.0642], ["Te", 0.8431, 0.3347, 0.9999], ["Te", 0.8403, 0.3372, 0.1232], ["Mo", 0.3416, 0.0026, 0.0634], ["Te", 0.0116, 0.6711, 0.9998], ["Te", 0.0048, 0.6678, 0.1248], ["Mo", 0.1757, 0.17, 0.0639], ["Te", 0.8424, 0.8367, 0.0001], ["Te", 0.8399, 0.8344, 0.1243], ["Mo", 0.3415, 0.5025, 0.0639], ["Te", 0.0102, 0.1697, 0.0016], ["Te", 0.0072, 0.1688, 0.1253], ["Mo", 0.5078, 0.8353, 0.0633], ["Te", 0.1756, 0.5048, 0.0025], ["Te", 0.174, 0.5018, 0.126], ["Mo", 0.5071, 0.335, 0.0621], ["Te", 0.1755, 0.0032, 0.0012], ["Te", 0.1739, 0.0016, 0.1252], ["Mo", 0.6744, 0.67, 0.0616], ["Te", 0.3397, 0.3359, 0.0014], ["Te", 0.3434, 0.3363, 0.1257], ["Mo", 0.8411, 0.0026, 0.0627], ["Te", 0.5052, 0.6683, 0.0007], ["Te", 0.51, 0.6692, 0.1251], ["Mo", 0.6743, 0.1687, 0.0619], ["Te", 0.3397, 0.8344, 0.0018], ["Te", 0.3418, 0.836, 0.1256], ["Mo", 0.8434, 0.5037, 0.0609], ["Te", 0.5064, 0.1673, 0.0002], ["Te", 0.5095, 0.1707, 0.1246], ["Mo", 0.0078, 0.8354, 0.0626], ["Te", 0.6745, 0.5023, 0.9997], ["Te", 0.6759, 0.5029, 0.1221], ["Mo", 0.0087, 0.336, 0.0632], ["Te", 0.6734, 0.0004, 0.0006], ["Te", 0.675, 0.0034, 0.1246], ["Si", 0.3387, 0.7986, 0.4277], ["Si", 0.5663, 0.1741, 0.3239], ["O", 0.0965, 0.2279, 0.3241], ["O", 0.7992, 0.1717, 0.5221], ["Si", 0.3443, 0.1222, 0.8115], ["O", 0.7398, 0.5789, 0.3327], ["Si", 0.4409, 0.9351, 0.8401], ["O", 0.4055, 0.891, 0.8929], ["O", 0.9301, 0.3944, 0.5602], ["Si", 0.0024, 0.7633, 0.8089], ["B", 0.5018, 0.995, 0.5373], ["O", 0.1579, 0.6379, 0.6455], ["B", 0.8212, 0.9411, 0.4819], ["O", 0.609, 0.422, 0.5916], ["O", 0.2859, 0.4093, 0.5502], ["O", 0.6796, 0.2096, 0.3602], ["O", 0.8077, 0.0991, 0.8138], ["O", 0.0534, 0.4215, 0.6259], ["O", 0.8559, 0.1967, 0.332], ["O", 0.0387, 0.7664, 0.8623], ["O", 0.7887, 0.8213, 0.4688], ["O", 0.5854, 0.0282, 0.5022], ["O", 0.4747, 0.4038, 0.5078], ["B", 0.9897, 0.4884, 0.2998], ["O", 0.5665, 0.2225, 0.614], ["B", 0.6246, 0.831, 0.8599], ["O", 0.6494, 0.427, 0.3891], ["B", 0.9351, 0.3088, 0.2517], ["Si", 0.1926, 0.0506, 0.5487], ["Si", 0.1644, 0.5451, 0.8715], ["O", 0.6287, 0.2644, 0.2793], ["B", 0.6953, 0.0989, 0.8095], ["O", 0.119, 0.7927, 0.7742], ["O", 0.7163, 0.635, 0.4106], ["O", 0.7413, 0.4641, 0.2271], ["Si", 0.0562, 0.0271, 0.8091], ["O", 0.5458, 0.0071, 0.5818], ["O", 0.4317, 0.3336, 0.4043], ["O", 0.1882, 0.1708, 0.5281], ["B", 0.7082, 0.0564, 0.5082], ["B", 0.8035, 0.2446, 0.3618], ["O", 0.3352, 0.1829, 0.6726], ["B", 0.0671, 0.9734, 0.6261], ["B", 0.3588, 0.6188, 0.6755], ["O", 0.7745, 0.5369, 0.7108], ["B", 0.5264, 0.3294, 0.5015], ["O", 0.5297, 0.3759, 0.7114], ["O", 0.6178, 0.6118, 0.7364], ["Si", 0.7041, 0.7561, 0.4233], ["O", 0.6902, 0.1875, 0.7836], ["B", 0.716, 0.559, 0.2379], ["O", 0.728, 0.9584, 0.4992], ["O", 0.1067, 0.2257, 0.6036], ["O", 0.1884, 0.6671, 0.8961], ["O", 0.8286, 0.2433, 0.719], ["O", 0.5944, 0.0083, 0.8339], ["O", 0.0734, 0.5014, 0.8239], ["O", 0.5142, 0.5992, 0.3126], ["O", 0.4538, 0.1929, 0.3428], ["Si", 0.0153, 0.1545, 0.6467], ["O", 0.8293, 0.3021, 0.2334], ["Si", 0.1451, 0.2524, 0.7413], ["O", 0.8771, 0.14, 0.6457], ["O", 0.6299, 0.5644, 0.6492], ["Si", 0.9503, 0.159, 0.3068], ["B", 0.2916, 0.9316, 0.4971], ["O", 0.0735, 0.5879, 0.3249], ["O", 0.0256, 0.4174, 0.2733], ["O", 0.984, 0.0584, 0.8498], ["Si", 0.5391, 0.0824, 0.6262], ["O", 0.8321, 0.3231, 0.633], ["Si", 0.8539, 0.0556, 0.8589], ["O", 0.9436, 0.3703, 0.4707], ["O", 0.1542, 0.9566, 0.6506], ["O", 0.0121, 0.9813, 0.3826], ["O", 0.3862, 0.1676, 0.7597], ["Si", 0.9309, 0.3035, 0.5202], ["O", 0.7399, 0.908, 0.8713], ["O", 0.085, 0.2379, 0.6917], ["O", 0.5037, 0.6961, 0.7694], ["B", 0.523, 0.638, 0.7324], ["O", 0.2162, 0.7857, 0.7064], ["Si", 0.3895, 0.2616, 0.7194], ["O", 0.2102, 0.9752, 0.5062], ["O", 0.306, 0.1019, 0.5869], ["O", 0.5153, 0.7451, 0.8522], ["B", 0.1152, 0.7287, 0.7351], ["O", 0.1246, 0.4148, 0.8991], ["Si", 0.4347, 0.6675, 0.2995], ["O", 0.8039, 0.6666, 0.2597], ["O", 0.3199, 0.3063, 0.3232], ["O", 0.9961, 0.0135, 0.6491], ["Si", 0.8894, 0.9118, 0.3506], ["O", 0.3641, 0.7332, 0.6772], ["O", 0.8921, 0.7981, 0.3241], ["O", 0.2915, 0.3383, 0.8866], ["O", 0.2201, 0.3045, 0.2547], ["O", 0.6044, 0.5443, 0.2233], ["Si", 0.7631, 0.3717, 0.2605], ["O", 0.5162, 0.5502, 0.5815], ["O", 0.4427, 0.8971, 0.3908], ["O", 0.2579, 0.5161, 0.6557], ["O", 0.9503, 0.2047, 0.2529], ["O", 0.2317, 0.113, 0.3795], ["Si", 0.4326, 0.492, 0.5348], ["B", 0.1182, 0.089, 0.3963], ["O", 0.2961, 0.3105, 0.7382], ["Si", 0.6382, 0.5208, 0.7008], ["O", 0.9419, 0.0349, 0.4747], ["O", 0.5089, 0.8131, 0.317], ["O", 0.1264, 0.3531, 0.7726], ["B", 0.9213, 0.3008, 0.4318], ["Si", 0.1737, 0.4919, 0.7902], ["O", 0.3994, 0.0121, 0.6497], ["O", 0.8251, 0.4008, 0.766], ["O", 0.0493, 0.2806, 0.5241], ["O", 0.4266, 0.6657, 0.2429], ["O", 0.1092, 0.1703, 0.4262], ["Si", 0.2183, 0.665, 0.3412], ["O", 0.9736, 0.8783, 0.8], ["Si", 0.3582, 0.2365, 0.3627], ["B", 0.2473, 0.7235, 0.6752], ["O", 0.892, 0.0099, 0.312], ["O", 0.0638, 0.9645, 0.5787], ["O", 0.5589, 0.7161, 0.4324], ["O", 0.5066, 0.0271, 0.3105], ["B", 0.7035, 0.5505, 0.3776], ["O", 0.268, 0.6081, 0.7587], ["O", 0.4123, 0.2506, 0.8456], ["O", 0.6474, 0.1004, 0.6622], ["B", 0.9384, 0.3839, 0.6067], ["B", 0.5701, 0.3008, 0.5804], ["O", 0.5686, 0.32, 0.4592], ["O", 0.7617, 0.858, 0.3811], ["B", 0.2104, 0.2793, 0.3007], ["O", 0.3808, 0.8145, 0.8057], ["Si", 0.3891, 0.6888, 0.7988], ["O", 0.3939, 0.0309, 0.8259], ["O", 0.3767, 0.9474, 0.5305], ["O", 0.8768, 0.3313, 0.3941], ["Si", 0.4414, 0.8912, 0.3346], ["O", 0.866, 0.14, 0.9035], ["B", 0.4701, 0.6861, 0.4662], ["O", 0.2804, 0.8706, 0.4565], ["Si", 0.3008, 0.0612, 0.6407], ["Si", 0.1592, 0.2732, 0.552], ["Si", 0.8734, 0.5434, 0.7489], ["Si", 0.7963, 0.2014, 0.6655], ["O", 0.0723, 0.1158, 0.7657], ["B", 0.783, 0.2786, 0.7555], ["O", 0.2909, 0.5603, 0.8349], ["B", 0.1567, 0.5261, 0.641], ["O", 0.454, 0.6067, 0.5018], ["O", 0.541, 0.2607, 0.5358], ["O", 0.8648, 0.4548, 0.3006], ["O", 0.4505, 0.6009, 0.6938], ["O", 0.8817, 0.6309, 0.7924], ["B", 0.3498, 0.2954, 0.8667], ["B", 0.8121, 0.6828, 0.3066], ["B", 0.9943, 0.1356, 0.4459], ["O", 0.1979, 0.0649, 0.8245], ["O", 0.2934, 0.8064, 0.3186], ["O", 0.9282, 0.1923, 0.4315], ["O", 0.0145, 0.6092, 0.7264], ["B", 0.5503, 0.3626, 0.4184], ["O", 0.2283, 0.6848, 0.3968], ["O", 0.3926, 0.7363, 0.4636], ["O", 0.2948, 0.5956, 0.3233], ["B", 0.5834, 0.511, 0.6073], ["H", 0.5866, 0.6074, 0.2351], ["H", 0.3996, 0.7199, 0.2294], ["H", 0.4678, 0.5083, 0.3136], ["H", 0.1401, 0.2849, 0.2415], ["H", 0.9382, 0.2244, 0.9034], ["H", 0.0884, 0.7285, 0.8729], ["H", 0.3269, 0.8083, 0.8964], ["H", 0.184, 0.3834, 0.8967]]}, "structure_after_r2scan": {"lattice_angstrom": [[12.271, 0.0, 0.0], [-6.135, 10.627, 0.0], [0.0, 0.0, 28.969]], "sites_fractional": [["Mo", 0.2205, 0.743, 0.0669], ["Te", 0.8886, 0.4071, 0.0032], ["Te", 0.8895, 0.4097, 0.1271], ["Mo", 0.3895, 0.0746, 0.0663], ["Te", 0.0567, 0.7419, 0.0029], ["Te", 0.0528, 0.741, 0.1285], ["Mo", 0.2203, 0.2413, 0.0653], ["Te", 0.8885, 0.9087, 0.0031], ["Te", 0.8879, 0.9081, 0.1277], ["Mo", 0.3904, 0.5747, 0.0662], ["Te", 0.0546, 0.2415, 0.0031], ["Te", 0.0547, 0.2409, 0.1279], ["Mo", 0.5524, 0.9051, 0.0669], ["Te", 0.223, 0.5773, 0.0053], ["Te", 0.2218, 0.574, 0.1278], ["Mo", 0.5532, 0.4056, 0.0657], ["Te", 0.2221, 0.0738, 0.0039], ["Te", 0.2204, 0.0742, 0.1274], ["Mo", 0.7213, 0.7434, 0.0652], ["Te", 0.3883, 0.408, 0.0036], ["Te", 0.3864, 0.4055, 0.1277], ["Mo", 0.8889, 0.0749, 0.0655], ["Te", 0.5539, 0.7417, 0.0034], ["Te", 0.5556, 0.74, 0.1287], ["Mo", 0.721, 0.2421, 0.066], ["Te", 0.3872, 0.9069, 0.0048], ["Te", 0.3877, 0.9081, 0.1292], ["Mo", 0.8909, 0.5758, 0.065], ["Te", 0.5544, 0.2401, 0.0035], ["Te", 0.5548, 0.2411, 0.1285], ["Mo", 0.0533, 0.906, 0.0655], ["Te", 0.7211, 0.5745, 0.0038], ["Te", 0.7225, 0.5757, 0.1258], ["Mo", 0.0546, 0.4067, 0.0656], ["Te", 0.718, 0.0724, 0.0049], ["Te", 0.7217, 0.0745, 0.1279], ["Si", 0.3084, 0.7669, 0.4296], ["Si", 0.5319, 0.1236, 0.3217], ["O", 0.0585, 0.1866, 0.329], ["O", 0.7854, 0.1154, 0.5224], ["Si", 0.3584, 0.1315, 0.8099], ["O", 0.6934, 0.5425, 0.3236], ["Si", 0.456, 0.9452, 0.8381], ["O", 0.4209, 0.8993, 0.8902], ["O", 0.8836, 0.3307, 0.5639], ["Si", 0.0184, 0.7736, 0.8066], ["B", 0.494, 0.9812, 0.5388], ["O", 0.1664, 0.6476, 0.6414], ["B", 0.7916, 0.8945, 0.4762], ["O", 0.6349, 0.4383, 0.5822], ["O", 0.2758, 0.396, 0.5469], ["O", 0.6404, 0.168, 0.3611], ["O", 0.8231, 0.1038, 0.8135], ["O", 0.0734, 0.4507, 0.6039], ["O", 0.8206, 0.1609, 0.3326], ["O", 0.0566, 0.7786, 0.8594], ["O", 0.7632, 0.7802, 0.4586], ["O", 0.5675, 0.992, 0.5021], ["O", 0.4627, 0.3857, 0.5075], ["B", 0.9509, 0.4568, 0.3021], ["O", 0.5892, 0.2397, 0.6082], ["B", 0.6355, 0.8337, 0.8551], ["O", 0.5695, 0.382, 0.3733], ["B", 0.9071, 0.2822, 0.2526], ["Si", 0.1907, 0.0416, 0.5514], ["Si", 0.1807, 0.563, 0.8717], ["O", 0.5959, 0.2172, 0.2786], ["B", 0.7134, 0.1089, 0.8115], ["O", 0.1336, 0.8031, 0.771], ["O", 0.6696, 0.5885, 0.4029], ["O", 0.7, 0.4219, 0.228], ["Si", 0.0705, 0.0348, 0.809], ["O", 0.5491, 0.0124, 0.5817], ["O", 0.3859, 0.2333, 0.4117], ["O", 0.178, 0.1547, 0.5287], ["B", 0.6863, 0.008, 0.5067], ["B", 0.7641, 0.2014, 0.3634], ["O", 0.3545, 0.2079, 0.6693], ["B", 0.0798, 0.9793, 0.6321], ["B", 0.3615, 0.6168, 0.6701], ["O", 0.787, 0.5505, 0.7091], ["B", 0.5348, 0.3338, 0.4967], ["O", 0.5436, 0.3871, 0.7147], ["O", 0.6277, 0.6265, 0.7305], ["Si", 0.6669, 0.7144, 0.4157], ["O", 0.713, 0.2073, 0.7903], ["B", 0.6578, 0.5062, 0.2347], ["O", 0.6943, 0.9048, 0.4943], ["O", 0.1143, 0.2233, 0.6058], ["O", 0.2031, 0.6898, 0.8913], ["O", 0.8341, 0.2349, 0.7235], ["O", 0.6096, 0.0144, 0.8328], ["O", 0.0839, 0.5085, 0.8255], ["O", 0.4523, 0.5343, 0.3304], ["O", 0.4081, 0.1271, 0.3375], ["Si", 0.025, 0.1575, 0.6497], ["O", 0.8018, 0.2725, 0.2332], ["Si", 0.157, 0.2635, 0.7426], ["O", 0.8883, 0.1461, 0.6469], ["O", 0.6344, 0.5562, 0.6459], ["Si", 0.9176, 0.127, 0.3068], ["B", 0.2798, 0.9125, 0.5009], ["O", 0.0303, 0.5565, 0.3288], ["O", 0.9939, 0.3921, 0.2754], ["O", 0.9979, 0.0628, 0.8502], ["Si", 0.5564, 0.1003, 0.6241], ["O", 0.8774, 0.3524, 0.6445], ["Si", 0.8657, 0.0562, 0.8586], ["O", 0.9096, 0.3214, 0.4733], ["O", 0.1748, 0.9751, 0.656], ["O", 0.9636, 0.9276, 0.3784], ["O", 0.3915, 0.1707, 0.7566], ["Si", 0.9044, 0.2563, 0.5222], ["O", 0.7514, 0.9056, 0.8667], ["O", 0.0954, 0.2487, 0.6929], ["O", 0.507, 0.7036, 0.7628], ["B", 0.5261, 0.6429, 0.7272], ["O", 0.2303, 0.794, 0.7032], ["Si", 0.4013, 0.2736, 0.7192], ["O", 0.1999, 0.9579, 0.5102], ["O", 0.3121, 0.1052, 0.5863], ["O", 0.5261, 0.7514, 0.8454], ["B", 0.1295, 0.7386, 0.7323], ["O", 0.1552, 0.4447, 0.9033], ["Si", 0.3859, 0.6065, 0.3074], ["O", 0.7427, 0.6266, 0.2501], ["O", 0.279, 0.2504, 0.3337], ["O", 0.0063, 0.0174, 0.6546], ["Si", 0.8473, 0.8696, 0.343], ["O", 0.3713, 0.7331, 0.6735], ["O", 0.8481, 0.7604, 0.3129], ["O", 0.3053, 0.352, 0.8811], ["O", 0.2152, 0.3359, 0.2768], ["O", 0.5355, 0.4662, 0.2265], ["Si", 0.7267, 0.3326, 0.2602], ["O", 0.5042, 0.5296, 0.582], ["O", 0.4111, 0.8615, 0.3917], ["O", 0.2619, 0.5205, 0.6466], ["O", 0.9271, 0.1817, 0.2547], ["O", 0.1852, 0.0337, 0.3759], ["Si", 0.4239, 0.4766, 0.5343], ["B", 0.077, 0.0242, 0.3926], ["O", 0.3079, 0.3216, 0.7384], ["Si", 0.6489, 0.5289, 0.6991], ["O", 0.9113, 0.9935, 0.4734], ["O", 0.4648, 0.755, 0.3216], ["O", 0.1381, 0.3638, 0.7731], ["B", 0.8901, 0.2552, 0.4334], ["Si", 0.1836, 0.5029, 0.7906], ["O", 0.4213, 0.0378, 0.6506], ["O", 0.841, 0.4115, 0.7611], ["O", 0.034, 0.2545, 0.5266], ["O", 0.3921, 0.5935, 0.2515], ["O", 0.0811, 0.1107, 0.4235], ["Si", 0.1762, 0.6313, 0.3445], ["O", 0.9879, 0.8874, 0.7971], ["Si", 0.3145, 0.1618, 0.3644], ["B", 0.2568, 0.7285, 0.672], ["O", 0.8563, 0.977, 0.3082], ["O", 0.0694, 0.9592, 0.5852], ["O", 0.5269, 0.6855, 0.4285], ["O", 0.4858, 0.9781, 0.3095], ["B", 0.6466, 0.5083, 0.3668], ["O", 0.2713, 0.6171, 0.757], ["O", 0.4269, 0.2631, 0.8415], ["O", 0.6674, 0.1216, 0.6589], ["B", 0.9457, 0.3817, 0.6043], ["B", 0.596, 0.3155, 0.5731], ["O", 0.5764, 0.3399, 0.4529], ["O", 0.7179, 0.8129, 0.3727], ["B", 0.1808, 0.2559, 0.313], ["O", 0.3953, 0.8289, 0.8015], ["Si", 0.3988, 0.7004, 0.7953], ["O", 0.4149, 0.046, 0.8239], ["O", 0.3688, 0.936, 0.5341], ["O", 0.8318, 0.2797, 0.3987], ["Si", 0.4084, 0.8454, 0.3356], ["O", 0.8655, 0.1327, 0.9031], ["B", 0.4476, 0.6602, 0.4651], ["O", 0.2636, 0.8459, 0.4616], ["Si", 0.3176, 0.0796, 0.6413], ["Si", 0.1522, 0.2595, 0.5523], ["Si", 0.8874, 0.5546, 0.7462], ["Si", 0.8155, 0.2142, 0.6685], ["O", 0.0865, 0.1265, 0.7663], ["B", 0.7979, 0.2867, 0.758], ["O", 0.3038, 0.5748, 0.8326], ["B", 0.1671, 0.5394, 0.6306], ["O", 0.4507, 0.5949, 0.5028], ["O", 0.5669, 0.272, 0.5289], ["O", 0.8244, 0.4156, 0.3021], ["O", 0.4478, 0.5931, 0.6899], ["O", 0.8974, 0.6407, 0.7902], ["B", 0.3653, 0.309, 0.8628], ["B", 0.7622, 0.6455, 0.2963], ["B", 0.971, 0.0908, 0.4432], ["O", 0.2121, 0.0707, 0.8236], ["O", 0.2591, 0.77, 0.3206], ["O", 0.9192, 0.1614, 0.4291], ["O", 0.0276, 0.6203, 0.7231], ["B", 0.5112, 0.3208, 0.4132], ["O", 0.1901, 0.6572, 0.4001], ["O", 0.3615, 0.6997, 0.4638], ["O", 0.2433, 0.5519, 0.3281], ["B", 0.5899, 0.5067, 0.6036], ["H", 0.5066, 0.5256, 0.2319], ["H", 0.3809, 0.6484, 0.2308], ["H", 0.4127, 0.4451, 0.324], ["H", 0.1507, 0.3524, 0.2658], ["H", 0.9423, 0.196, 0.9177], ["H", 0.1084, 0.7433, 0.8714], ["H", 0.3381, 0.8208, 0.8949], ["H", 0.2088, 0.4077, 0.898]]}, "definitions": "The barrier for holes is the channel's valence edge less the insulator's, and that for electrons is the insulator's conduction edge less the channel's. By our own rule, the glass's valence edge passes over one filled level for every 20 anions, which in oxides usually puts it 0.2 to 0.7 eV under the highest, and with nitrogen can put it further. Its conduction edge passes over up to as many empty levels that are spread over fewer than ten atoms.", "run_times": ["r²SCAN and HSE06 on the channel in our DFT code, 2 runs (3 to 12 atoms): 17 to 235 s each on 16 vCPUs (AMD EPYC, Intel Xeon).", "melt, quench and vibrations of the glass with PET-MAD, 6 runs (121 atoms): 1,122 to 1,188 s each on 4 vCPUs (Intel Xeon).", "r²SCAN relaxation of the glass in our DFT code, 6 runs (121 atoms): 136 to 361 s each on 16 vCPUs (AMD EPYC, Intel Xeon).", "levels of the glass in our DFT code, once with HSE06 and twice with dielectric-dependent PBE0, 6 runs (121 atoms): 180 to 384 s each on 16 vCPUs (AMD EPYC, Intel Xeon).", "melt and quench of the film with PET-MAD, 16 runs (177 atoms): 1,316 to 3,251 s each on 4 vCPUs (AMD EPYC, Intel Xeon).", "relaxation of the sheet on the film with PET-MAD and D3, 16 runs (213 atoms): 492 to 1,033 s each on 4 vCPUs (AMD EPYC, Intel Xeon).", "r²SCAN+rVV10 relaxation of the stack in our DFT code, 16 runs (213 atoms): 92 to 293 s each on 16 vCPUs (AMD EPYC, Intel Xeon)."]}